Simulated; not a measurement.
{"fragment": "Co(CO)2", "formula": "CoC2O2", "covered_by": "Al*, 12 in the cell, or 13.2 a nm²", "face": "CoAl(110)", "about": "Part of a network of reactions for the thermal atomic layer deposition of CoAl on itself. The slab was cut from the crystal at rev-vdW-DF2's lattice (a = 2.839 Å), and is 6.2 Å thick, with its lowest 50% of atoms held and Al and Co outermost. It's the face that NiAl and RhAl have lowest in rev-vdW-DF2, and its surface energy is 5% above that of CoAl's own lowest, (210), at the middle of the film's range of chemical potentials. In rev-vdW-DF2's tests of this slab with Cl, CO and an adatom, a finer k-mesh than the energies' moved an energy of adsorption by up to 0.02 eV (0.8%), a wider cell (where the site was the same) by 0.006 eV (0.3%), and more held layers by 0.04 eV (1.9%), where the percentages are of those energies' mean size. The clean slab has no moment in rev-vdW-DF2, but r²SCAN+rVV10 has a magnetic state that is 41 meV an atom lower, which isn't used.", "method": "Plane-wave PAW DFT in our DFT code. rev-vdW-DF2 made the structures and vibrations, from starts that learned potentials proposed, and r²SCAN+rVV10, optB88-vdW and RPBE are single points on those structures. optB88-vdW is close kin to rev-vdW-DF2, so their agreement shows little. RPBE has no dispersion, so it binds large fragments too weakly, to the slab and to each other. A star marks what is adsorbed. Energies are electronic, with no zero-point energy unless they say so. PET-MAD ran with D3 dispersion. The slab is Al32Co32, with its lowest 32 atoms held, in a cell of 0.91 nm² by 25 Å, with a dipole correction. Its k-mesh is 2×2 shifted for structures and 3×3 shifted for energies, which are extrapolated from a Gaussian smearing of 0.2 eV. Each energy had a search for lower electronic states. rev-vdW-DF2's also tested for a magnet, and the other methods have spin only where it found one. In a bond or a structure the slab's atoms are marked (s) and the layer's (l), and z is from the slab's highest atom under the layer alone. Atoms count as bonded within 1.22 times the sum of their covalent radii plus 0.1 Å, and hollows of different stacking aren't told apart. Wavenumbers are with the slab held still, so by the reduced mass the stretch of a bond to one of its atoms is too low, by up to about half where that atom is much the lighter. The layer is held still too, so the stretch of a heavy atom's bond to one of its light atoms can be several times too low. The layer serves as the surface. Its atoms stay near their places in the lowest arrangement found in which all touch the slab, and none of the slab's moves by over about 1.8 Å. Each energy is taken against that layer alone. Whatever the equation names is added to the whole layer. Whether such a layer would form, or last at a process's temperature, isn't tested here.", "the_layer_alone_in_rev-vdW-DF2": {"copies_by_their_bonds": {"Al to 2 Al and 2 Co": 4, "Al to 1 Al and 2 Co": 4, "Al to 2 Al and 1 Co": 2, "Al to 2 Al": 2}, "contacts_of_bonding_length_between_copies": {"Al–Al": 30}}, "known_errors": ["Against 9 binding energies of H, O and small molecules on Ru, Rh and Ir, derived from measurements, the mean absolute error was 0.33 eV (29% of the mean size) in rev-vdW-DF2, 0.49 (43%) in r²SCAN+rVV10, 0.33 (29%) in optB88-vdW and 0.29 (25%) in RPBE. In rev-vdW-DF2, all of them were too strong. RPBE's error is mostly that of NH₃ and two alkanes, which it binds too weakly or not at all. In rev-vdW-DF2, 7 differences between them of over 0.2 eV (0.61 on average) were 25% off, and 100% had the right sign. So rev-vdW-DF2 missed our pass mark (0.2 eV and 25%, with differences under 50% off and 85% right in sign). Trends between faces are barely tested. No measured case had a halogen, a precursor or a large ligand, or was on Mo or a compound.", "In all 26 whole reactions that were checked against tabulated enthalpies (of metal halides, carbonyls and RuO₄), all four methods put the way from the gaseous precursor to the film too far uphill, by a mean 1.6 to 1.9 eV a molecule (47% to 57% of the mean size). Their spread doesn't show this error, and how it's shared among the steps is unknown.", "That check is of clean faces. Among spectators only two values were checked, water's binding among O on Ru and CO's barrier to burning among O on Rh (with 0.44 of a layer, against the measured 0.5), and the mean absolute error was 0.18 eV (20% of the mean size) in rev-vdW-DF2, 0.33 (37%) in r²SCAN+rVV10, 0.18 (21%) in optB88-vdW and 0.27 (30%) in RPBE. These are too few for a pass.", "A lower arrangement may exist. A fragment that is no step's reactant has seldom had such a start.", "Of 161 random states and tops on covered faces, a search twice as long from another seed found one lower by over 0.1 eV for 29 (18%), by 1.12 eV at most, and only a higher one for 25. It found one for 1 of the 2 that had none.", "In 14 random cases with no spin in the narrower cells, VASP's r²SCAN+rVV10 gave the saddles' heights over their two ends within 0.008 eV of this program's on average (1.0% of their mean size), and 0.04 eV at worst."], "search": "The learned potential PET-MAD relaxed 112 starts, and then 96 changes to the lowest. Another learned potential relaxed the lowest again, with more starts. DFT relaxed 5 of the proposed structures.", "reaction": "Co(solid) + 2 CH4(g) + 2 H2O(g) → Co(CO)2* + 6 H2(g)", "its_energy_eV": {"covered": {"rev-vdW-DF2": 1.52, "r²SCAN+rVV10": 2.08, "optB88-vdW": 1.36, "RPBE": 2.25, "range": "0.89 eV, 49% of their mean size (0.72 eV without RPBE)", "signs": "agree"}, "clean": {"rev-vdW-DF2": 2.25, "optB88-vdW": 2.16, "RPBE": 3.02}}, "rise_from_the_clean_face_eV": {"rev-vdW-DF2": -0.73, "optB88-vdW": -0.79, "RPBE": -0.76, "range": "0.06 eV, 8% of their mean size (0.06 eV without RPBE)", "signs": "agree"}, "in_rev-vdW-DF2": {"bonded": "Co to 6 Al", "bonded_on_the_clean_face": "Co to 2 Al and 2 Co; C to 1 Co; C to 2 Al and 2 Co", "bonds_to_the_slab_Å": {"Co1–Al(l)": [2.45, 2.45, 2.45, 2.45], "Co1–Al(s)": [2.97, 2.97]}, "own_bonds_Å": {"Co1–C2": 1.75, "C2–O3": 1.17, "Co1–C4": 1.75, "C4–O5": 1.17}, "bader_charge_e": -1.84, "bader_charges_e": {"Co1": -0.92, "C2": 0.65, "O3": -1.11, "C4": 0.65, "O5": -1.11}, "work_function_eV": {"the_layer_alone": 4.51, "with_it": 4.77}, "wavenumbers_cm-1": "68 86 87 105 120 152 205 364 374 421 519 535 559 1896 1924", "structure_Å": "Co1 0.00 0.00 2.43; C2 -0.74 -1.04 3.63; O3 -1.10 -1.56 4.61; C4 0.74 1.04 3.62; O5 1.10 1.56 4.61; Al(s) 0.85 1.20 -0.15; Al(s) -0.85 -1.20 -0.15; Al(l) 2.38 0.03 1.86; Al(l) 0.76 -2.26 1.86; Al(l) -0.76 2.26 1.86; Al(l) -2.38 -0.03 1.86"}, "notes": ["The solid metal has r²SCAN+rVV10's own change with spin, which is larger than rev-vdW-DF2's. So no energy against it is given in that method where the surface takes rev-vdW-DF2's."], "doubts": ["Some of these results are doubtful; see the notes after them."], "notes_on_the_results": {"doubts": ["Co(CO)2* on the clean face has a ligand that touches its Co only by another atom than the usual C, which is 2.47 Å away.", "Co(CO)2* on the clean face has a moment, but r²SCAN+rVV10 would make the whole slab a magnet. So that method ran without spin, and its energy includes rev-vdW-DF2's change with spin, of -0.15 eV."]}, "run_times": ["a search for a fragment's layers with the learned potential PET-MAD (84 atoms): 1,540 s on 16 vCPUs (AMD EPYC).", "anneals by molecular dynamics, and relaxations with a learned potential, and not DFT (76 atoms): 123 s on one shared H100.", "relaxations with a learned potential, and not DFT, 2 runs (76 to 81 atoms): 1 to 28 s each on one shared H100.", "rev-vdW-DF2 relaxation of a slab in our DFT code, 10 runs (76 to 81 atoms): 29 to 256 s each on 16 vCPUs (AMD EPYC, Intel Xeon).", "rev-vdW-DF2 single point on a slab in our DFT code, with a search for lower electronic states, 4 runs (76 to 81 atoms): 16 to 819 s each on 16 vCPUs (AMD EPYC, Intel Xeon).", "a search for a fragment's poses with the learned potential PET-MAD (81 atoms): 829 s on 16 vCPUs (AMD EPYC).", "r²SCAN+rVV10 single point on a slab in our DFT code, with a search for lower electronic states, 2 runs (76 to 81 atoms): 105 to 220 s each on 16 vCPUs (AMD EPYC, Intel Xeon).", "optB88-vdW single point on a slab in our DFT code, with a search for lower electronic states, 2 runs (76 to 81 atoms): 23 to 60 s each on 16 vCPUs (AMD EPYC, Intel Xeon).", "RPBE single point on a slab in our DFT code, with a search for lower electronic states, 2 runs (76 to 81 atoms): 25 to 28 s each on 16 vCPUs (AMD EPYC).", "rev-vdW-DF2 force constants of an adsorbate by finite differences in our DFT code (81 atoms): 300 s on 16 vCPUs (AMD EPYC)."]}